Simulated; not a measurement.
{"formula": "GeSi2S6", "space_group": "C2/c", "property": "infrared spectrum", "method": {"name": "r²SCAN, from the harmonic vibrations at Γ and the Born charges", "program": "dft", "known_error": "In our tests of r²SCAN on 200 measured infrared and Raman lines of 41 crystals, half of the frequencies were within 1.6% and nine in ten within 7%, soft ones worst, but no intensity was compared with a measurement."}, "notes": ["By symmetry, the optical modes are 13Ag + 14Bg, seen in Raman spectra alone; and 12Au + 12Bu, seen in infrared spectra alone.", "Only a few kinds of bond are examined in naming a mode's motion, so it may also stretch others.", "The lines are at their harmonic, transverse frequencies. Stability away from Γ wasn't calculated. Intensities are areas, averaged over directions and for a mole of the formula as it's written. A relative one has the largest as 100, and is null where symmetry forbids the line. Brackets give the direction of the field that is absorbed. Only the main shares of the kinetic energy are given.", "The remaining notes are on the crystal's structure and ground state.", "The gap in r²SCAN is typically 20 to 30% too narrow, by our tests."], "caution": "Some of these results are doubtful; see the notes after them.", "values": {"infrared_active_lines": 24, "strongest_line_cm-1": 462, "its_intensity_km_per_mol": 846, "total_intensity_km_per_mol": 4313, "highest_polar_longitudinal_frequency_cm-1": 587, "lines": [{"frequency_cm-1": 40, "symmetry": "Ag", "relative_intensity": null, "raman_active": true, "kinetic_energy": "S 74%, Ge 16%"}, {"frequency_cm-1": 64, "symmetry": "Bg", "relative_intensity": null, "raman_active": true, "kinetic_energy": "S 60%, Ge 40%"}, {"frequency_cm-1": 76, "symmetry": "Bg", "relative_intensity": null, "raman_active": true, "kinetic_energy": "S 83%"}, {"frequency_cm-1": 87, "symmetry": "Ag", "relative_intensity": null, "raman_active": true, "kinetic_energy": "S 68%, Si 32%"}, {"frequency_cm-1": 92, "symmetry": "Bu (⊥ b)", "relative_intensity": 0, "raman_active": false, "kinetic_energy": "S 95%"}, {"frequency_cm-1": 98, "symmetry": "Bg", "relative_intensity": null, "raman_active": true, "kinetic_energy": "S 76%, Si 17%"}, {"frequency_cm-1": 99, "symmetry": "Au (∥ b)", "relative_intensity": 0, "raman_active": false, "kinetic_energy": "S 93%"}, {"frequency_cm-1": 105, "symmetry": "Ag", "relative_intensity": null, "raman_active": true, "kinetic_energy": "S 91%"}, {"frequency_cm-1": 111, "symmetry": "Bu (⊥ b)", "relative_intensity": 3, "raman_active": false, "kinetic_energy": "S 94%"}, {"frequency_cm-1": 116, "symmetry": "Au (∥ b)", "relative_intensity": 1, "raman_active": false, "kinetic_energy": "S 91%"}, {"frequency_cm-1": 117, "symmetry": "Bu (⊥ b)", "relative_intensity": 2, "raman_active": false, "kinetic_energy": "S 54%, Ge 34%"}, {"frequency_cm-1": 126, "symmetry": "Bg", "relative_intensity": null, "raman_active": true, "kinetic_energy": "S 58%, Ge 36%"}, {"frequency_cm-1": 142, "symmetry": "Ag", "relative_intensity": null, "raman_active": true, "kinetic_energy": "Ge 51%, S 48%"}, {"frequency_cm-1": 142, "symmetry": "Bg", "relative_intensity": null, "raman_active": true, "kinetic_energy": "S 100%"}, {"frequency_cm-1": 144, "symmetry": "Au (∥ b)", "relative_intensity": 6, "raman_active": false, "kinetic_energy": "S 91%"}, {"frequency_cm-1": 158, "symmetry": "Bu (⊥ b)", "relative_intensity": 13, "raman_active": false, "kinetic_energy": "S 62%, Ge 28%"}, {"frequency_cm-1": 160, "symmetry": "Ag", "relative_intensity": null, "raman_active": true, "kinetic_energy": "S 90%"}, {"frequency_cm-1": 171, "symmetry": "Bg", "relative_intensity": null, "raman_active": true, "kinetic_energy": "S 45%, Ge 38%, Si 18%"}, {"frequency_cm-1": 174, "symmetry": "Au (∥ b)", "relative_intensity": 0, "raman_active": false, "kinetic_energy": "S 68%, Ge 17%"}, {"frequency_cm-1": 203, "symmetry": "Au (∥ b)", "relative_intensity": 9, "raman_active": false, "kinetic_energy": "S 50%, Si 29%, Ge 21%"}, {"frequency_cm-1": 206, "symmetry": "Ag", "relative_intensity": null, "raman_active": true, "kinetic_energy": "S 77%, Si 20%"}, {"frequency_cm-1": 207, "symmetry": "Bg", "relative_intensity": null, "raman_active": true, "kinetic_energy": "S 68%, Si 30%"}, {"frequency_cm-1": 209, "symmetry": "Bu (⊥ b)", "relative_intensity": 0, "raman_active": false, "kinetic_energy": "S 71%, Si 21%"}, {"frequency_cm-1": 226, "symmetry": "Ag", "relative_intensity": null, "raman_active": true, "kinetic_energy": "S 62%, Si 38%"}, {"frequency_cm-1": 226, "symmetry": "Bu (⊥ b)", "relative_intensity": 2, "raman_active": false, "kinetic_energy": "S 50%, Si 36%"}, {"frequency_cm-1": 243, "symmetry": "Bg", "relative_intensity": null, "raman_active": true, "kinetic_energy": "S 57%, Si 31%"}, {"frequency_cm-1": 246, "symmetry": "Au (∥ b)", "relative_intensity": 1, "raman_active": false, "kinetic_energy": "S 62%, Si 33%"}, {"frequency_cm-1": 317, "symmetry": "Ag", "relative_intensity": null, "raman_active": true, "kinetic_energy": "S 95%"}, {"frequency_cm-1": 336, "symmetry": "Bu (⊥ b)", "relative_intensity": 2, "raman_active": false, "kinetic_energy": "S 87%"}, {"frequency_cm-1": 342, "symmetry": "Au (∥ b)", "relative_intensity": 3, "raman_active": false, "kinetic_energy": "S 95%", "motion": "stretches Ge–S"}, {"frequency_cm-1": 361, "symmetry": "Bg", "relative_intensity": null, "raman_active": true, "kinetic_energy": "S 81%, Ge 17%", "motion": "stretches Ge–S"}, {"frequency_cm-1": 363, "symmetry": "Bu (⊥ b)", "relative_intensity": 37, "raman_active": false, "kinetic_energy": "S 77%, Ge 22%", "motion": "stretches Ge–S"}, {"frequency_cm-1": 368, "symmetry": "Ag", "relative_intensity": null, "raman_active": true, "kinetic_energy": "S 73%, Ge 26%", "motion": "stretches Ge–S"}, {"frequency_cm-1": 369, "symmetry": "Au (∥ b)", "relative_intensity": 6, "raman_active": false, "kinetic_energy": "S 82%"}, {"frequency_cm-1": 386, "symmetry": "Bg", "relative_intensity": null, "raman_active": true, "kinetic_energy": "S 78%, Ge 18%", "motion": "stretches Ge–S"}, {"frequency_cm-1": 388, "symmetry": "Ag", "relative_intensity": null, "raman_active": true, "kinetic_energy": "S 95%"}, {"frequency_cm-1": 417, "symmetry": "Au (∥ b)", "relative_intensity": 26, "raman_active": false, "kinetic_energy": "S 91%", "motion": "stretches Ge–S and Si–S"}, {"frequency_cm-1": 422, "symmetry": "Bg", "relative_intensity": null, "raman_active": true, "kinetic_energy": "S 79%, Ge 19%", "motion": "stretches Ge–S"}, {"frequency_cm-1": 431, "symmetry": "Bu (⊥ b)", "relative_intensity": 27, "raman_active": false, "kinetic_energy": "S 66%, Ge 31%", "motion": "stretches Ge–S"}, {"frequency_cm-1": 462, "symmetry": "Bu (⊥ b)", "relative_intensity": 100, "raman_active": false, "kinetic_energy": "S 51%, Si 49%", "motion": "stretches Si–S"}, {"frequency_cm-1": 466, "symmetry": "Ag", "relative_intensity": null, "raman_active": true, "kinetic_energy": "S 53%, Si 47%", "motion": "stretches Si–S"}, {"frequency_cm-1": 488, "symmetry": "Ag", "relative_intensity": null, "raman_active": true, "kinetic_energy": "Si 61%, S 39%", "motion": "stretches Si–S"}, {"frequency_cm-1": 490, "symmetry": "Bg", "relative_intensity": null, "raman_active": true, "kinetic_energy": "Si 58%, S 41%", "motion": "stretches Si–S"}, {"frequency_cm-1": 491, "symmetry": "Bu (⊥ b)", "relative_intensity": 90, "raman_active": false, "kinetic_energy": "Si 60%, S 39%", "motion": "stretches Si–S"}, {"frequency_cm-1": 493, "symmetry": "Au (∥ b)", "relative_intensity": 68, "raman_active": false, "kinetic_energy": "Si 61%, S 39%", "motion": "stretches Si–S"}, {"frequency_cm-1": 507, "symmetry": "Bg", "relative_intensity": null, "raman_active": true, "kinetic_energy": "Si 59%, S 39%", "motion": "stretches Si–S"}, {"frequency_cm-1": 512, "symmetry": "Au (∥ b)", "relative_intensity": 55, "raman_active": false, "kinetic_energy": "Si 59%, S 41%", "motion": "stretches Si–S"}, {"frequency_cm-1": 544, "symmetry": "Bg", "relative_intensity": null, "raman_active": true, "kinetic_energy": "Si 65%, S 34%", "motion": "stretches Si–S"}, {"frequency_cm-1": 555, "symmetry": "Bu (⊥ b)", "relative_intensity": 55, "raman_active": false, "kinetic_energy": "Si 65%, S 35%", "motion": "stretches Si–S"}, {"frequency_cm-1": 564, "symmetry": "Au (∥ b)", "relative_intensity": 0, "raman_active": false, "kinetic_energy": "Si 64%, S 36%", "motion": "stretches Si–S"}, {"frequency_cm-1": 569, "symmetry": "Ag", "relative_intensity": null, "raman_active": true, "kinetic_energy": "Si 64%, S 36%", "motion": "stretches Si–S"}]}, "structure": {"cell": {"a": 12.438, "b": 12.749, "c": 5.824, "beta": 116.71}, "sites": [["Ge", "4e", 0, 0.2118, 0.25], ["Si", "8f", 0.2203, 0.4191, 0.3531], ["S", "8f", 0.0993, 0.1031, 0.5835], ["S", "8f", 0.1194, 0.2913, 0.1137], ["S", "8f", 0.1698, 0.4324, 0.6561]], "relaxed_in": "r²SCAN", "starting_structure": "a calculated one from the Alexandria database"}, "ground_state": {"method": "r²SCAN", "program": "dft", "energy_above_hull_meV_per_atom": 64, "magnetic_order": "none"}, "notes_on_the_results": {"notes": ["The second strongest line, at 491 cm⁻¹, is 90% as strong as the strongest, so a small error could make them change places.", "The Born charges, as means over directions and each element's atoms, are 3.02 for Ge, 3.09 for Si and −1.53 for S. A line's dipole needn't follow from the mean Born charges, since their principal values run from 2.28 to 3.62 for Ge and from −2.90 to −0.72 for S."]}, "run_times": {"this_property": ["r²SCAN DFPT Γ-point phonons, permittivity and Born charges with their ground state (18 atoms, 45 k-points, further k-points of its own for the field's response): 58 s on 16 vCPUs (AMD EPYC)."]}}